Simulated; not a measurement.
{"formula": "Ba3CoO4", "space_group": "C2/c", "property": "lattice thermal conductivity", "of": {"temperature_K": 300}, "method": {"name": "harmonic phonons by finite displacements in r²SCAN+U", "program": "Our DFT code for the forces and phonopy 4.13 for the interpolation, with our own scripts for the force constants and sums", "known_error": "In our tests of r²SCAN, 11 of 136 crystals with a measured structure had an imaginary mode, and in 7 crystals whose lowest mode was at 20i to 73i cm⁻¹, VASP's lay within 9 cm⁻¹ of it."}, "notes": ["The remaining notes are on the crystal's structure and ground state.", "In our tests on oxides, the gap in r²SCAN with a U missed measured ones by 0.5 eV on average, and was about as often too wide as too narrow.", "r²SCAN+U can choose the wrong magnetic order, or give one to a crystal that really has none.", "With a U, an order of the d orbitals can distort a crystal far more than it really does."], "caution": "Some of these results are doubtful; see the notes after them.", "values": {"conductivity_W_per_m_K": null}, "structure": {"cell": {"a": 11.942, "b": 7.858, "c": 7.214, "beta": 118.21}, "sites": [["Ba", "4e", 0, 0.6681, 0.25], ["Ba", "8f", 0.2055, 0.0378, 0.6635], ["Co", "4e", 0, 0.2578, 0.25], ["O", "4c", 0.25, 0.25, 0], ["O", "4e", 0, 0.0153, 0.25], ["O", "8f", 0.1181, 0.3615, 0.4889]], "relaxed_in": "r²SCAN+U (U = 2.3 eV on Co)", "starting_structure": "a guess, made by putting other elements into another crystal's structure, and relaxing or resizing it with learned potentials"}, "ground_state": {"method": "r²SCAN+U", "program": "our DFT code", "energy_above_hull_meV_per_atom": 17, "magnetic_order": "ferromagnetic", "kind_of_order_is_decided_in_this_method": false}, "notes_on_the_results": {"notes": ["No conductivity was calculated, since the Boltzmann equation needs every phonon to be real.", "There are imaginary modes at 6 of the 6 wavevectors that were calculated. The lowest calculated mode is 223i cm⁻¹ at Γ. It has 67% of its kinetic energy on O and 30% on Co. O moves furthest. So the crystal would distort at 0 K, unless zero-point motion prevents it. Heat can make such a structure stable, which harmonic phonons can't show.", "Its d or f orbitals are ordered, and how its modes split depends on which of their states the search found.", "The remaining notes are on the crystal's structure and ground state.", "The crystal's relaxation began in space group R-3c with 16 atoms in the primitive cell, and didn't keep that symmetry.", "The magnetic order is undecided, since the lowest states are too close to rank with confidence.", "The gap depends on the order: in r²SCAN+U and on the same k-points, another state, with opposed spins and no net moment, has a gap that is 0.09 eV wider."]}, "run_times": {"this_property": ["Our DFT code, r²SCAN+U single point, 122 runs (spin-polarised): from 16 s (16 atoms, 4×4×4 k-mesh) to 2.5 min (32 atoms, 32 k-points) on 16 vCPUs, summing to 2.6 h.", "Our DFT code, PBEsol+U single point, 4 runs (16 atoms, spin-polarised): from 10 s (24 k-points, light settings) to 17 s (36 k-points) on 4 vCPUs (AMD EPYC), summing to 53 s.", "Our DFT code, PBEsol+U search for the lowest filling of the orbitals, 2 runs (16 atoms, 2×2×2 k-mesh, spin-polarised, light settings): 7 to 27 s each on 4 vCPUs (AMD EPYC).", "Our DFT code, PBEsol+U relaxation, 2 runs (16 atoms, spin-polarised): 18 s (144 k-points, 2 steps) and 21 s (36 k-points, 10 steps) on 16 vCPUs (AMD EPYC).", "Our DFT code, PBEsol+U single point with band energies, 3 runs (16 atoms, 144 k-points, spin-polarised): from 18 s (bands at 36 k-points) to 23 s (bands at 93 k-points) on 16 vCPUs (AMD EPYC), summing to 61 s.", "Our DFT code, PBEsol+U DFPT permittivity and Born charges with their ground state (16 atoms, 48 k-points, 96-point k-mesh for the field's response in a reduced basis, spin-polarised): 4.0 min on 16 vCPUs (AMD EPYC).", "phonopy, phonon spectrum and thermal properties from given force constants (16 atoms): 12 s on 4 vCPUs (Intel Xeon).", "phonopy, phonon density of states from given force constants (16 atoms): 4 s on 4 vCPUs (Intel Xeon).", "Together these used 43 vCPU-hours."]}}